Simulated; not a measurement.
{"formula": "SbPS4", "space_group": "P-1", "property": "point defect", "of": {"defect": "Cl on S's site", "site": ["S", "2i", 0.2424, 0.6308, 0.6615]}, "method": {"name": "HSE06 supercell at one k-point, with the atoms held where r²SCAN+rVV10 left them after a search in PBEsol, and corrected for its size", "program": "VASP 6.6.1, with our DFT code for the band gap and the permittivities, and pydefect 0.10.1 for the correction", "known_error": "Twenty donors' levels were 0.13 eV from measured ones on average, but the eight deeper than 0.1 eV were 0.3 off and the worst 1.2."}, "notes": ["Only the nearest neighbours are listed, so longer bonds may be left out.", "The remaining notes are on the crystal's structure and ground state.", "The gap in r²SCAN+rVV10 is typically 20 to 30% too narrow, by our tests."], "caution": "Some of these results are doubtful; see the notes after them.", "structure": {"cell": {"a": 6.322, "b": 13.014, "c": 22.477, "alpha": 89.91, "beta": 90.07, "gamma": 93.39}, "sites": [["Sb", "2i", 0.085, 0.4965, 0.3203], ["Sb", "2i", 0.1194, 0.773, 0.0878], ["Sb", "2i", 0.1436, 0.9837, 0.342], ["Sb", "2i", 0.3522, 0.9945, 0.8212], ["Sb", "2i", 0.385, 0.2706, 0.5869], ["Sb", "2i", 0.4142, 0.4834, 0.8418], ["P", "2i", 0.066, 0.4323, 0.1751], ["P", "2i", 0.114, 0.7965, 0.4467], ["P", "2i", 0.1411, 0.023, 0.1287], ["P", "2i", 0.3572, 0.9337, 0.6752], ["P", "2i", 0.3999, 0.2946, 0.9451], ["P", "2i", 0.4267, 0.5197, 0.6295], ["S", "2i", 0.0066, 0.5787, 0.1997], ["S", "2i", 0.0317, 0.76, 0.3612], ["S", "2i", 0.0502, 0.9126, 0.1895], ["S", "2i", 0.1194, 0.9032, 0.8997], ["S", "2i", 0.1548, 0.1983, 0.5022], ["S", "2i", 0.1578, 0.9253, 0.6037], ["S", "2i", 0.189, 0.1911, 0.9845], ["S", "2i", 0.2133, 0.6468, 0.8476], ["S", "2i", 0.2424, 0.6308, 0.6615], ["S", "2i", 0.1953, 0.8671, 0.7469], ["S", "2i", 0.2645, 0.4458, 0.5601], ["S", "2i", 0.2671, 0.4364, 0.943], ["S", "2i", 0.211, 0.3665, 0.2474], ["S", "2i", 0.282, 0.938, 0.4431], ["S", "2i", 0.2838, 0.9471, 0.0599], ["S", "2i", 0.2626, 0.424, 0.1036], ["S", "2i", 0.301, 0.6949, 0.4873], ["S", "2i", 0.2962, 0.4068, 0.3998], ["S", "2i", 0.3539, 0.1345, 0.1595], ["S", "2i", 0.3331, 0.7017, 0.0025], ["S", "2i", 0.3852, 0.1469, 0.348], ["S", "2i", 0.4526, 0.0795, 0.7004], ["S", "2i", 0.4726, 0.2599, 0.8594], ["S", "2i", 0.4906, 0.409, 0.6901]], "relaxed_in": "r²SCAN+rVV10", "starting_structure": "a measured one from the Crystallography Open Database"}, "values": {"host_band_gap_eV": 2.75, "stable_charges": [1, -1], "transition_levels": [{"charges": "+1/-1", "above_valence_band_eV": 1.49, "below_conduction_band_eV": 1.25}]}, "ground_state": {"method": "r²SCAN+rVV10", "program": "our DFT code", "energy_above_hull_meV_per_atom": 0, "magnetic_order": "none"}, "notes_on_the_results": {"notes": ["Charges from +1 to −1 were calculated, in a supercell of 144 atoms whose images lie 12.6 Å apart. There, at one mean-value k-point, away from Γ, VASP relaxed 13 defect structures with PBEsol, and then, with r²SCAN+rVV10, the best at each charge that the defect held. A relaxation stops, often at its first step in the second functional, once it is predicted to gain under 4 meV more in the first or 8 meV in the second, and that gain is counted. One that runs out of steps may have up to 50 meV left. The size correction (after Kumagai and Oba) uses a static permittivity of 7 to 22 by axis. Of three sites it is on the one that is lowest at a charge of +1, by 0.09 and 0.18 eV in PBEsol. Its other charges were started only there, and on another site its levels may differ. Of the 24 sites that S has, only three were calculated.", "VASP then ran HSE06 on three of the defect's structures and on the perfect cell, with the atoms held. Those are the states that were stable in r²SCAN or might become so, and the hybrid hasn't tested any other charge. The valence-band top is the perfect cell's highest level, moved by r²SCAN's step from its k-point to the true top, and the gap of 2.7 eV is HSE06's by our DFT code. These values leave out spin–orbit coupling, which narrows the ground state's gap by 0.04 eV.", "As the Fermi level rises through the gap, the defect's charge goes from +1 to −1. (+1/−1) lies 1.49 eV above the valence-band top and 1.25 eV below the conduction-band bottom. It takes more than one electron at once (negative U), and there the charge 0 lies 0.40 eV higher.", "Counting from the valence-band top, the study from r²SCAN+rVV10's energies, in the same gap, has (+1/−1) at 1.43 eV.", "At a charge of +1, it has 1 P at 2.08 Å, where S had 1 P at 2.04 Å and 1 Sb at 2.61 Å (of which 1 Sb is now 3.12 Å away), and lies 0.3 Å off the site. At a charge of −1, it has 1 Sb at 2.43 Å, where S had 1 P at 2.04 Å and 1 Sb at 2.61 Å (of which 1 P is now 3.22 Å away), and lies 1.5 Å off the site.", "HSE06 often makes so wide a gap too narrow, by a few tenths of an eV or, in the widest, by over 2 eV, so levels may lie further from one edge or both than is given, and one just inside the true gap may be missed."]}, "run_times": {"this_property": ["Our DFT code, r²SCAN single point, 2 runs (72 atoms): 3 s (6 k-points) and 3 s (24 k-points) on one H100 GPU.", "Our DFT code, r²SCAN single point with band energies, 3 runs (72 atoms, 6 k-points): from 24 s (bands at 14 k-points) to 55 s (bands at 32 k-points) on 16 vCPUs (AMD EPYC), summing to 2.2 min.", "Our DFT code, r²SCAN single point with band energies (72 atoms, 12 k-points, bands at 4 k-points): 4 s on one H100 GPU.", "Our DFT code, HSE06 single point (72 atoms, 4 k-points): 5.5 min on 32 vCPUs (AMD EPYC).", "Our DFT code, r²SCAN DFPT Γ-point phonons, permittivity and Born charges with their ground state (72 atoms, 8 k-points, further k-points of its own for the field's response): 53 min on 16 vCPUs (Intel Xeon).", "pydefect, finite-size charge corrections, 14 runs: 2 to 5 s each on 4 vCPUs, summing to 44 s.", "Its runs, timed or not, include those on the perfect crystal, and the semilocal search for the defect's structures."]}}